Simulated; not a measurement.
{"material": "amorphous Si₀.₈Y₀.₂O₁.₆₃N₀.₁₈ on GaN", "family": "amorphous insulators on GaN and silicon carbide", "design": {"channel": "GaN", "host": "Si", "guest": "Y", "share": 0.2, "nitrogen": 0.1}, "what": "one periodic stack of amorphous Si₀.₈Y₀.₂O₁.₆₃N₀.₁₈ and GaN(0001), with two interfaces", "formula": "Ga120Y9H18N129O81Si36", "method": "Quenched from the melt with the learned potential PET-MAD, and partly relaxed in r²SCAN with the channel's inner planes held. The barriers use this stack's line-up, HSE06 edges for the channel, and dielectric-dependent PBE0 edges for the vibrating glass. The channel is two mirrored halves, whose backs are capped with hydrogen and face each other across a gap.", "check_against_measurements": {"summary": "Barriers for holes were compared with 18 photoemission values from three groups, mostly of simple oxides on GaN. A change of insulator within one group's values was 0.63 eV off, against 1.03 eV for predicting no change, but among the metal oxides alone it was hardly better than predicting no change. Barriers for electrons failed the same check (1.6 eV off, no better than no change), and oxynitrides, the interface's own dipole and the other properties are unchecked.", "properties": {"barrier for holes": {"bar": "missed, with an error in a change of 0.63 eV, where 0.5 was allowed and predicting no change gives 1.03", "least_change_taken_as_resolved": "0.65 eV"}}, "failed": {"barrier for electrons": "an error in a change of 1.63 eV, against a bar of 0.50 and 1.60 for predicting no change"}}, "known_limit": "Against 12 measured cases on GaN and SiC, ten of this method's conduction edges were within about 0.8 eV, as often high as low. MgO's was about 3 eV too low, and that of an oxide of Al and Ti 1.5 eV too high. So a change in the barrier for electrons between insulators was no better than predicting none.", "caveats": ["By our own rule, a cell is partly crystallised if its cations' strongest Bragg peak is over half a perfect crystal's. Glassy ones have 0.15 to 0.4 of it, and some lie between.", "The hybrid's gaps of these glasses can miss those of real films by about 2 eV either way. Silica's is 9.9 eV against a measured 8.9 (Afanas'ev and Stesmans, 2000), and MgO's barriers on GaN are 2.3 eV for holes and 0.1 for electrons, against a measured 1.2 and 2.8 (Supardan and colleagues, 2019)."], "against_photoemission": "This very pair wasn't compared. In the check's SiO₂ on GaN, the barrier for holes is within 0.1 eV of the median of 2 series of measurements (whose values span 1.2 eV). Nitrogen moves the valence edge, and this design may miss by another amount.", "quench_ps": 13.8, "partly_crystallised": false, "strongest_bragg_peak_of_the_cations": 0.259, "barriers_ev": {"electrons": 3.814, "holes": 0.585}, "r2scan_gap_at_one_k_point_ev": 1.236, "largest_force_left_ev_angstrom": 0.049, "structure_from_learned_potential": {"lattice_angstrom": [[9.567, 5.524, 0.0], [-9.567, 5.524, 0.0], [0.0, 0.0, 48.193]], "sites_fractional": [["Ga", 0.0012, 0.4964, 0.5848], ["Ga", 0.1655, 0.8287, 0.5824], ["Ga", 0.0006, 0.997, 0.5812], ["Ga", 0.1624, 0.3284, 0.583], ["Ga", 0.3297, 0.6622, 0.5824], ["Ga", 0.3334, 0.167, 0.5831], ["Ga", 0.4996, 0.5021, 0.5759], ["Ga", 0.6744, 0.8533, 0.5823], ["Ga", 0.4993, 0.9986, 0.5762], ["Ga", 0.6703, 0.3334, 0.5834], ["Ga", 0.8346, 0.6643, 0.5823], ["Ga", 0.8213, 0.1476, 0.5812], ["N", 0.165, 0.6632, 0.5687], ["N", 0.3327, 0.0, 0.569], ["N", 0.1676, 0.1651, 0.5694], ["N", 0.3304, 0.4957, 0.5678], ["N", 0.4972, 0.83, 0.569], ["N", 0.5038, 0.3352, 0.5696], ["N", 0.6673, 0.6748, 0.5709], ["N", 0.8416, 0.998, 0.5649], ["N", 0.6645, 0.1655, 0.568], ["N", 0.8355, 0.4974, 0.5695], ["N", 0.9996, 0.8302, 0.5691], ["N", 0.9903, 0.3233, 0.5702], ["Ga", 0.1657, 0.6658, 0.5286], ["Ga", 0.3316, 0.9997, 0.5279], ["Ga", 0.1662, 0.1667, 0.5287], ["Ga", 0.3312, 0.4991, 0.5275], ["Ga", 0.4994, 0.8312, 0.5278], ["Ga", 0.5007, 0.3319, 0.5281], ["Ga", 0.669, 0.6698, 0.5283], ["Ga", 0.835, 0.0003, 0.5264], ["Ga", 0.6681, 0.168, 0.5274], ["Ga", 0.8348, 0.4995, 0.5289], ["Ga", 0.0, 0.8333, 0.5285], ["Ga", 0.9986, 0.3324, 0.5293], ["N", 0.0, 0.5, 0.515], ["N", 0.1667, 0.8333, 0.515], ["N", 0.0, 0.0, 0.515], ["N", 0.1667, 0.3333, 0.515], ["N", 0.3333, 0.6667, 0.515], ["N", 0.3333, 0.1667, 0.515], ["N", 0.5, 0.5, 0.515], ["N", 0.6667, 0.8333, 0.515], ["N", 0.5, 0.0, 0.515], ["N", 0.6667, 0.3333, 0.515], ["N", 0.8333, 0.6667, 0.515], ["N", 0.8333, 0.1667, 0.515], ["Ga", 0.0, 0.5, 0.4744], ["Ga", 0.1667, 0.8333, 0.4744], ["Ga", 0.0, 0.0, 0.4744], ["Ga", 0.1667, 0.3333, 0.4744], ["Ga", 0.3333, 0.6667, 0.4744], ["Ga", 0.3333, 0.1667, 0.4744], ["Ga", 0.5, 0.5, 0.4744], ["Ga", 0.6667, 0.8333, 0.4744], ["Ga", 0.5, 0.0, 0.4744], ["Ga", 0.6667, 0.3333, 0.4744], ["Ga", 0.8333, 0.6667, 0.4744], ["Ga", 0.8333, 0.1667, 0.4744], ["N", 0.1667, 0.6667, 0.4611], ["N", 0.3333, 1.0, 0.4611], ["N", 0.1667, 0.1667, 0.4611], ["N", 0.3333, 0.5, 0.4611], ["N", 0.5, 0.8333, 0.4611], ["N", 0.5, 0.3333, 0.4611], ["N", 0.6667, 0.6667, 0.4611], ["N", 0.8333, 1.0, 0.4611], ["N", 0.6667, 0.1667, 0.4611], ["N", 0.8333, 0.5, 0.4611], ["N", 0.0, 0.8333, 0.4611], ["N", 1.0, 0.3333, 0.4611], ["Ga", 0.1667, 0.6667, 0.4205], ["Ga", 0.3333, 1.0, 0.4205], ["Ga", 0.1667, 0.1667, 0.4205], ["Ga", 0.3333, 0.5, 0.4205], ["Ga", 0.5, 0.8333, 0.4205], ["Ga", 0.5, 0.3333, 0.4205], ["Ga", 0.6667, 0.6667, 0.4205], ["Ga", 0.8333, 1.0, 0.4205], ["Ga", 0.6667, 0.1667, 0.4205], ["Ga", 0.8333, 0.5, 0.4205], ["Ga", 0.0, 0.8333, 0.4205], ["Ga", 1.0, 0.3333, 0.4205], ["N", 0.0, 0.5, 0.4072], ["N", 0.1667, 0.8333, 0.4072], ["N", 0.0, 0.0, 0.4072], ["N", 0.1667, 0.3333, 0.4072], ["N", 0.3333, 0.6667, 0.4072], ["N", 0.3333, 0.1667, 0.4072], ["N", 0.5, 0.5, 0.4072], ["N", 0.6667, 0.8333, 0.4072], ["N", 0.5, 0.0, 0.4072], ["N", 0.6667, 0.3333, 0.4072], ["N", 0.8333, 0.6667, 0.4072], ["N", 0.8333, 0.1667, 0.4072], ["Ga", 0.0, 0.5, 0.3666], ["Ga", 0.1667, 0.8333, 0.3666], ["Ga", 0.0, 0.0, 0.3666], ["Ga", 0.1667, 0.3333, 0.3666], ["Ga", 0.3333, 0.6667, 0.3666], ["Ga", 0.3333, 0.1667, 0.3666], ["Ga", 0.5, 0.5, 0.3666], ["Ga", 0.6667, 0.8333, 0.3666], ["Ga", 0.5, 0.0, 0.3666], ["Ga", 0.6667, 0.3333, 0.3666], ["Ga", 0.8333, 0.6667, 0.3666], ["Ga", 0.8333, 0.1667, 0.3666], ["N", 0.1667, 0.6667, 0.3533], ["N", 0.3333, 1.0, 0.3533], ["N", 0.1667, 0.1667, 0.3533], ["N", 0.3333, 0.5, 0.3533], ["N", 0.5, 0.8333, 0.3533], ["N", 0.5, 0.3333, 0.3533], ["N", 0.6667, 0.6667, 0.3533], ["N", 0.8333, 1.0, 0.3533], ["N", 0.6667, 0.1667, 0.3533], ["N", 0.8333, 0.5, 0.3533], ["N", 0.0, 0.8333, 0.3533], ["N", 1.0, 0.3333, 0.3533], ["H", 0.3333, 1.0, 0.3322], ["H", 0.1667, 0.1667, 0.3322], ["H", 0.3333, 0.5, 0.3322], ["H", 0.5, 0.8333, 0.3322], ["H", 0.6667, 0.6667, 0.3322], ["H", 0.6667, 0.1667, 0.3322], ["H", 0.8333, 0.5, 0.3322], ["H", 0.0, 0.8333, 0.3322], ["H", 1.0, 0.3333, 0.3322], ["Ga", 0.0018, 0.4983, 0.0014], ["Ga", 0.1723, 0.8323, 0.007], ["Ga", 0.0028, 0.9964, 0.0033], ["Ga", 0.1675, 0.3251, 0.0003], ["Ga", 0.3283, 0.6637, 0.0019], ["Ga", 0.3348, 0.1644, 0.9992], ["Ga", 0.499, 0.5013, 0.9978], ["Ga", 0.6611, 0.8316, 0.9991], ["Ga", 0.5003, 0.0034, 0.9994], ["Ga", 0.6688, 0.3413, 0.9985], ["Ga", 0.8349, 0.6669, 0.0013], ["Ga", 0.8355, 0.1702, 0.9998], ["N", 0.1649, 0.6603, 0.0159], ["N", 0.3399, 0.0046, 0.0148], ["N", 0.1692, 0.1613, 0.0149], ["N", 0.3316, 0.4952, 0.0132], ["N", 0.499, 0.8365, 0.0134], ["N", 0.4989, 0.3352, 0.012], ["N", 0.6668, 0.6679, 0.0124], ["N", 0.8318, 0.9983, 0.0112], ["N", 0.6685, 0.1717, 0.0121], ["N", 0.8349, 0.5013, 0.0137], ["N", 0.9993, 0.8306, 0.0159], ["N", 0.0026, 0.3292, 0.0137], ["Ga", 0.1664, 0.6643, 0.0555], ["Ga", 0.336, 0.0027, 0.0548], ["Ga", 0.168, 0.1666, 0.0546], ["Ga", 0.3334, 0.4986, 0.0536], ["Ga", 0.5, 0.8344, 0.0538], ["Ga", 0.4998, 0.334, 0.053], ["Ga", 0.6661, 0.6664, 0.0534], ["Ga", 0.8325, 0.9998, 0.0535], ["Ga", 0.6668, 0.1679, 0.0532], ["Ga", 0.8333, 0.4998, 0.054], ["Ga", 0.9989, 0.8327, 0.0555], ["Ga", 0.0008, 0.3326, 0.054], ["N", 0.0, 0.5, 0.0672], ["N", 0.1667, 0.8333, 0.0672], ["N", 0.0, 0.0, 0.0672], ["N", 0.1667, 0.3333, 0.0672], ["N", 0.3333, 0.6667, 0.0672], ["N", 0.3333, 0.1667, 0.0672], ["N", 0.5, 0.5, 0.0672], ["N", 0.6667, 0.8333, 0.0672], ["N", 0.5, 0.0, 0.0672], ["N", 0.6667, 0.3333, 0.0672], ["N", 0.8333, 0.6667, 0.0672], ["N", 0.8333, 0.1667, 0.0672], ["Ga", 0.0, 0.5, 0.1078], ["Ga", 0.1667, 0.8333, 0.1078], ["Ga", 0.0, 0.0, 0.1078], ["Ga", 0.1667, 0.3333, 0.1078], ["Ga", 0.3333, 0.6667, 0.1078], ["Ga", 0.3333, 0.1667, 0.1078], ["Ga", 0.5, 0.5, 0.1078], ["Ga", 0.6667, 0.8333, 0.1078], ["Ga", 0.5, 0.0, 0.1078], ["Ga", 0.6667, 0.3333, 0.1078], ["Ga", 0.8333, 0.6667, 0.1078], ["Ga", 0.8333, 0.1667, 0.1078], ["N", 0.1667, 0.6667, 0.1211], ["N", 0.3333, 1.0, 0.1211], ["N", 0.1667, 0.1667, 0.1211], ["N", 0.3333, 0.5, 0.1211], ["N", 0.5, 0.8333, 0.1211], ["N", 0.5, 0.3333, 0.1211], ["N", 0.6667, 0.6667, 0.1211], ["N", 0.8333, 1.0, 0.1211], ["N", 0.6667, 0.1667, 0.1211], ["N", 0.8333, 0.5, 0.1211], ["N", 0.0, 0.8333, 0.1211], ["N", 1.0, 0.3333, 0.1211], ["Ga", 0.1667, 0.6667, 0.1617], ["Ga", 0.3333, 1.0, 0.1617], ["Ga", 0.1667, 0.1667, 0.1617], ["Ga", 0.3333, 0.5, 0.1617], ["Ga", 0.5, 0.8333, 0.1617], ["Ga", 0.5, 0.3333, 0.1617], ["Ga", 0.6667, 0.6667, 0.1617], ["Ga", 0.8333, 1.0, 0.1617], ["Ga", 0.6667, 0.1667, 0.1617], ["Ga", 0.8333, 0.5, 0.1617], ["Ga", 0.0, 0.8333, 0.1617], ["Ga", 1.0, 0.3333, 0.1617], ["N", 0.0, 0.5, 0.175], ["N", 0.1667, 0.8333, 0.175], ["N", 0.0, 0.0, 0.175], ["N", 0.1667, 0.3333, 0.175], ["N", 0.3333, 0.6667, 0.175], ["N", 0.3333, 0.1667, 0.175], ["N", 0.5, 0.5, 0.175], ["N", 0.6667, 0.8333, 0.175], ["N", 0.5, 0.0, 0.175], ["N", 0.6667, 0.3333, 0.175], ["N", 0.8333, 0.6667, 0.175], ["N", 0.8333, 0.1667, 0.175], ["Ga", 0.0, 0.5, 0.2156], ["Ga", 0.1667, 0.8333, 0.2156], ["Ga", 0.0, 0.0, 0.2156], ["Ga", 0.1667, 0.3333, 0.2156], ["Ga", 0.3333, 0.6667, 0.2156], ["Ga", 0.3333, 0.1667, 0.2156], ["Ga", 0.5, 0.5, 0.2156], ["Ga", 0.6667, 0.8333, 0.2156], ["Ga", 0.5, 0.0, 0.2156], ["Ga", 0.6667, 0.3333, 0.2156], ["Ga", 0.8333, 0.6667, 0.2156], ["Ga", 0.8333, 0.1667, 0.2156], ["N", 0.1667, 0.6667, 0.2288], ["N", 0.3333, 1.0, 0.2288], ["N", 0.1667, 0.1667, 0.2288], ["N", 0.3333, 0.5, 0.2288], ["N", 0.5, 0.8333, 0.2288], ["N", 0.5, 0.3333, 0.2288], ["N", 0.6667, 0.6667, 0.2288], ["N", 0.8333, 1.0, 0.2288], ["N", 0.6667, 0.1667, 0.2288], ["N", 0.8333, 0.5, 0.2288], ["N", 0.0, 0.8333, 0.2288], ["N", 1.0, 0.3333, 0.2288], ["H", 0.3333, 1.0, 0.25], ["H", 0.1667, 0.1667, 0.25], ["H", 0.3333, 0.5, 0.25], ["H", 0.5, 0.8333, 0.25], ["H", 0.6667, 0.6667, 0.25], ["H", 0.6667, 0.1667, 0.25], ["H", 0.8333, 0.5, 0.25], ["H", 0.0, 0.8333, 0.25], ["H", 1.0, 0.3333, 0.25], ["N", 0.9585, 0.1208, 0.8751], ["O", 0.1152, 0.1144, 0.9171], ["O", 0.0202, 0.9187, 0.755], ["O", 0.9399, 0.8787, 0.8841], ["O", 0.7255, 0.2139, 0.6682], ["O", 0.86, 0.0718, 0.6623], ["O", 0.2778, 0.5476, 0.8754], ["Si", 0.1626, 0.8414, 0.6521], ["Si", 0.8454, 0.7925, 0.8186], ["O", 0.5079, 0.0143, 0.8211], ["Si", 0.3556, 0.2846, 0.8397], ["O", 0.7, 0.4922, 0.9081], ["Si", 0.6784, 0.3693, 0.9302], ["O", 0.8184, 0.177, 0.8379], ["N", 0.1197, 0.6262, 0.7141], ["N", 0.719, 0.9997, 0.6117], ["Si", 0.5034, 0.1528, 0.8234], ["O", 0.6893, 0.4204, 0.7558], ["O", 0.8785, 0.3744, 0.7386], ["Y", 0.5981, 0.9048, 0.8362], ["Si", 0.371, 0.6945, 0.8912], ["Si", 0.3799, 0.2308, 0.7806], ["Si", 0.1794, 0.4985, 0.6323], ["Si", 0.5769, 0.4649, 0.7443], ["O", 0.7355, 0.6693, 0.6677], ["O", 0.6398, 0.1534, 0.7481], ["O", 0.8946, 0.4632, 0.8325], ["Y", 0.8847, 0.5276, 0.7125], ["O", 0.723, 0.1165, 0.8902], ["O", 0.2258, 0.891, 0.7331], ["O", 0.8116, 0.6275, 0.6189], ["O", 0.2349, 0.7575, 0.6648], ["O", 0.2431, 0.0058, 0.6628], ["O", 0.1707, 0.8462, 0.6191], ["Si", 0.2076, 0.3566, 0.7909], ["Y", 0.158, 0.3341, 0.8907], ["Si", 0.1665, 0.1352, 0.9502], ["Y", 0.016, 0.1084, 0.829], ["Si", 0.7484, 0.3115, 0.759], ["O", 0.79, 0.2902, 0.7901], ["O", 0.9814, 0.365, 0.8734], ["O", 0.88, 0.7159, 0.9634], ["O", 0.1632, 0.2842, 0.7599], ["Si", 0.8381, 0.6303, 0.6511], ["O", 0.7362, 0.6659, 0.8373], ["Si", 0.1816, 0.0002, 0.7451], ["Si", 0.5401, 0.8214, 0.7043], ["O", 0.0359, 0.3248, 0.925], ["Si", 0.7103, 0.0588, 0.7409], ["N", 0.3195, 0.143, 0.9589], ["N", 0.0512, 0.7997, 0.922], ["O", 0.8331, 0.7355, 0.786], ["O", 0.5383, 0.2227, 0.9222], ["Si", 0.0461, 0.8251, 0.9555], ["Y", 0.0961, 0.5786, 0.8542], ["Si", 0.7421, 0.0882, 0.6805], ["O", 0.1648, 0.3529, 0.6201], ["O", 0.4934, 0.4117, 0.8526], ["O", 0.5103, 0.0407, 0.9602], ["O", 0.6529, 0.2739, 0.8377], ["Y", 0.7147, 0.4872, 0.8573], ["N", 0.01, 0.8884, 0.8304], ["O", 0.4903, 0.8193, 0.8739], ["O", 0.0409, 0.505, 0.622], ["Si", 0.8028, 0.3055, 0.8227], ["O", 0.4565, 0.6776, 0.9177], ["Si", 0.1732, 0.7282, 0.7432], ["O", 0.7977, 0.113, 0.7118], ["O", 0.7866, 0.9044, 0.8157], ["O", 0.321, 0.631, 0.6191], ["Si", 0.3378, 0.1709, 0.6529], ["O", 0.2969, 0.5223, 0.7876], ["Si", 0.2256, 0.6426, 0.6875], ["O", 0.0719, 0.3034, 0.8098], ["O", 0.5053, 0.5505, 0.9606], ["Si", 0.0242, 0.8306, 0.8614], ["Si", 0.6662, 0.3053, 0.6529], ["Si", 0.201, 0.8464, 0.9045], ["O", 0.3358, 0.6625, 0.9645], ["O", 0.0342, 0.6853, 0.7631], ["O", 0.949, 0.6634, 0.8684], ["O", 0.3434, 0.1802, 0.6198], ["O", 0.2753, 0.3883, 0.711], ["O", 0.2877, 0.7276, 0.7641], ["Si", 0.4724, 0.6716, 0.9512], ["Si", 0.8489, 0.0177, 0.6315], ["O", 0.1728, 0.8231, 0.9698], ["Y", 0.6817, 0.0215, 0.9309], ["O", 0.8298, 0.9411, 0.9215], ["O", 0.505, 0.2454, 0.6629], ["O", 0.5753, 0.898, 0.7345], ["O", 0.1996, 0.122, 0.7237], ["Si", 0.9293, 0.3405, 0.944], ["O", 0.968, 0.9922, 0.6198], ["O", 0.8092, 0.3441, 0.9247], ["O", 0.2308, 0.6752, 0.82], ["O", 0.6716, 0.4008, 0.9626], ["O", 0.1576, 0.2611, 0.9643], ["O", 0.832, 0.1843, 0.9608], ["O", 0.848, 0.6827, 0.731], ["O", 0.0448, 0.9791, 0.9641], ["O", 0.2387, 0.7216, 0.8992], ["Si", 0.2983, 0.4134, 0.6778], ["O", 0.6256, 0.7389, 0.7052], ["O", 0.1829, 0.8919, 0.8731], ["O", 0.5818, 0.5974, 0.7576], ["O", 0.6077, 0.4864, 0.7102], ["O", 0.5131, 0.2291, 0.7938], ["O", 0.3761, 0.1461, 0.8405], ["O", 0.5959, 0.9402, 0.68], ["O", 0.6152, 0.824, 0.9601], ["Si", 0.4211, 0.0952, 0.941], ["O", 0.9953, 0.7405, 0.6617], ["Si", 0.3205, 0.6768, 0.7938], ["Si", 0.6064, 0.6019, 0.6892], ["Si", 0.9601, 0.0189, 0.9002], ["Y", 0.8204, 0.7153, 0.9177], ["O", 0.7883, 0.0277, 0.7648], ["N", 0.4171, 0.3227, 0.7504], ["Si", 0.2612, 0.2818, 0.735], ["Y", 0.6606, 0.8027, 0.7716], ["O", 0.2687, 0.0698, 0.7732], ["O", 0.7843, 0.4685, 0.6641], ["O", 0.6782, 0.3023, 0.62], ["O", 0.3388, 0.973, 0.9185], ["O", 0.9927, 0.4711, 0.9645], ["O", 0.4905, 0.7712, 0.7999], ["N", 0.2027, 0.4949, 0.668], ["O", 0.3807, 0.7108, 0.701], ["Si", 0.9315, 0.7507, 0.7588], ["N", 0.3094, 0.2911, 0.8052], ["Si", 0.8626, 0.2003, 0.8723], ["O", 0.4628, 0.5259, 0.6717], ["O", 0.2125, 0.2385, 0.8563], ["O", 0.2726, 0.2646, 0.6652]]}, "structure_after_r2scan": {"lattice_angstrom": [[9.567, 5.524, 0.0], [-9.567, 5.524, 0.0], [0.0, 0.0, 48.193]], "sites_fractional": [["Ga", 0.0005, 0.4976, 0.5845], ["Ga", 0.1653, 0.8299, 0.5825], ["Ga", 0.0002, 0.9983, 0.5818], ["Ga", 0.1625, 0.3297, 0.5831], ["Ga", 0.3293, 0.6631, 0.5823], ["Ga", 0.333, 0.1674, 0.5833], ["Ga", 0.4995, 0.5024, 0.5766], ["Ga", 0.674, 0.8541, 0.5824], ["Ga", 0.5009, 0.0001, 0.5778], ["Ga", 0.6697, 0.3343, 0.5835], ["Ga", 0.8344, 0.6656, 0.5823], ["Ga", 0.822, 0.1496, 0.5811], ["N", 0.1648, 0.665, 0.5685], ["N", 0.334, 0.0011, 0.5693], ["N", 0.1671, 0.1659, 0.5695], ["N", 0.3309, 0.4967, 0.568], ["N", 0.4972, 0.8311, 0.569], ["N", 0.5033, 0.3356, 0.5694], ["N", 0.667, 0.6752, 0.5707], ["N", 0.8415, 0.9992, 0.565], ["N", 0.665, 0.1668, 0.5681], ["N", 0.8349, 0.4986, 0.5694], ["N", 0.9995, 0.832, 0.5691], ["N", 0.9909, 0.325, 0.5699], ["Ga", 0.1656, 0.6662, 0.5287], ["Ga", 0.3323, 0.9999, 0.5283], ["Ga", 0.166, 0.1667, 0.5289], ["Ga", 0.3314, 0.4992, 0.5277], ["Ga", 0.4993, 0.8318, 0.528], ["Ga", 0.5006, 0.3322, 0.5283], ["Ga", 0.6686, 0.6698, 0.5286], ["Ga", 0.8351, 0.0004, 0.5265], ["Ga", 0.6677, 0.1678, 0.5277], ["Ga", 0.8346, 0.4996, 0.529], ["Ga", 0.9999, 0.8337, 0.5287], ["Ga", 0.9985, 0.3324, 0.5293], ["N", 0.0, 0.5, 0.515], ["N", 0.1667, 0.8333, 0.515], ["N", 0.0, 0.0, 0.515], ["N", 0.1667, 0.3333, 0.515], ["N", 0.3333, 0.6667, 0.515], ["N", 0.3333, 0.1667, 0.515], ["N", 0.5, 0.5, 0.515], ["N", 0.6667, 0.8333, 0.515], ["N", 0.5, 0.0, 0.515], ["N", 0.6667, 0.3333, 0.515], ["N", 0.8333, 0.6667, 0.515], ["N", 0.8333, 0.1667, 0.515], ["Ga", 0.0, 0.5, 0.4744], ["Ga", 0.1667, 0.8333, 0.4744], ["Ga", 0.0, 0.0, 0.4744], ["Ga", 0.1667, 0.3333, 0.4744], ["Ga", 0.3333, 0.6667, 0.4744], ["Ga", 0.3333, 0.1667, 0.4744], ["Ga", 0.5, 0.5, 0.4744], ["Ga", 0.6667, 0.8333, 0.4744], ["Ga", 0.5, 0.0, 0.4744], ["Ga", 0.6667, 0.3333, 0.4744], ["Ga", 0.8333, 0.6667, 0.4744], ["Ga", 0.8333, 0.1667, 0.4744], ["N", 0.1667, 0.6667, 0.4611], ["N", 0.3333, 1.0, 0.4611], ["N", 0.1667, 0.1667, 0.4611], ["N", 0.3333, 0.5, 0.4611], ["N", 0.5, 0.8333, 0.4611], ["N", 0.5, 0.3333, 0.4611], ["N", 0.6667, 0.6667, 0.4611], ["N", 0.8333, 1.0, 0.4611], ["N", 0.6667, 0.1667, 0.4611], ["N", 0.8333, 0.5, 0.4611], ["N", 0.0, 0.8333, 0.4611], ["N", 1.0, 0.3333, 0.4611], ["Ga", 0.1667, 0.6667, 0.4205], ["Ga", 0.3333, 1.0, 0.4205], ["Ga", 0.1667, 0.1667, 0.4205], ["Ga", 0.3333, 0.5, 0.4205], ["Ga", 0.5, 0.8333, 0.4205], ["Ga", 0.5, 0.3333, 0.4205], ["Ga", 0.6667, 0.6667, 0.4205], ["Ga", 0.8333, 1.0, 0.4205], ["Ga", 0.6667, 0.1667, 0.4205], ["Ga", 0.8333, 0.5, 0.4205], ["Ga", 0.0, 0.8333, 0.4205], ["Ga", 1.0, 0.3333, 0.4205], ["N", 0.0, 0.5, 0.4072], ["N", 0.1667, 0.8333, 0.4072], ["N", 0.0, 0.0, 0.4072], ["N", 0.1667, 0.3333, 0.4072], ["N", 0.3333, 0.6667, 0.4072], ["N", 0.3333, 0.1667, 0.4072], ["N", 0.5, 0.5, 0.4072], ["N", 0.6667, 0.8333, 0.4072], ["N", 0.5, 0.0, 0.4072], ["N", 0.6667, 0.3333, 0.4072], ["N", 0.8333, 0.6667, 0.4072], ["N", 0.8333, 0.1667, 0.4072], ["Ga", 0.0, 0.5, 0.3666], ["Ga", 0.1667, 0.8333, 0.3666], ["Ga", 0.0, 0.0, 0.3666], ["Ga", 0.1667, 0.3333, 0.3666], ["Ga", 0.3333, 0.6667, 0.3666], ["Ga", 0.3333, 0.1667, 0.3666], ["Ga", 0.5, 0.5, 0.3666], ["Ga", 0.6667, 0.8333, 0.3666], ["Ga", 0.5, 0.0, 0.3666], ["Ga", 0.6667, 0.3333, 0.3666], ["Ga", 0.8333, 0.6667, 0.3666], ["Ga", 0.8333, 0.1667, 0.3666], ["N", 0.1667, 0.6667, 0.3533], ["N", 0.3333, 1.0, 0.3533], ["N", 0.1667, 0.1667, 0.3533], ["N", 0.3333, 0.5, 0.3533], ["N", 0.5, 0.8333, 0.3533], ["N", 0.5, 0.3333, 0.3533], ["N", 0.6667, 0.6667, 0.3533], ["N", 0.8333, 1.0, 0.3533], ["N", 0.6667, 0.1667, 0.3533], ["N", 0.8333, 0.5, 0.3533], ["N", 0.0, 0.8333, 0.3533], ["N", 1.0, 0.3333, 0.3533], ["H", 0.3333, 1.0, 0.3322], ["H", 0.1667, 0.1667, 0.3322], ["H", 0.3333, 0.5, 0.3322], ["H", 0.5, 0.8333, 0.3322], ["H", 0.6667, 0.6667, 0.3322], ["H", 0.6667, 0.1667, 0.3322], ["H", 0.8333, 0.5, 0.3322], ["H", 0.0, 0.8333, 0.3322], ["H", 1.0, 0.3333, 0.3322], ["Ga", 0.0025, 0.4994, 0.0015], ["Ga", 0.1719, 0.8334, 0.0064], ["Ga", 0.0031, 0.9986, 0.0027], ["Ga", 0.1672, 0.3276, 0.0006], ["Ga", 0.3285, 0.6647, 0.0015], ["Ga", 0.3348, 0.1662, 0.9989], ["Ga", 0.4989, 0.5014, 0.9981], ["Ga", 0.6603, 0.8316, 0.998], ["Ga", 0.4982, 0.0037, 0.9984], ["Ga", 0.6688, 0.3429, 0.9988], ["Ga", 0.8351, 0.6679, 0.9999], ["Ga", 0.8354, 0.1731, 0.9984], ["N", 0.1659, 0.6626, 0.0158], ["N", 0.3396, 0.0058, 0.0145], ["N", 0.1693, 0.1626, 0.0149], ["N", 0.3316, 0.4968, 0.0135], ["N", 0.4997, 0.8382, 0.0129], ["N", 0.4988, 0.3358, 0.0124], ["N", 0.6678, 0.6694, 0.0121], ["N", 0.8315, 0.0002, 0.0104], ["N", 0.6675, 0.1718, 0.0115], ["N", 0.836, 0.5036, 0.0136], ["N", 0.999, 0.8322, 0.0154], ["N", 0.0013, 0.3294, 0.0138], ["Ga", 0.1666, 0.6648, 0.0552], ["Ga", 0.3361, 0.0028, 0.0544], ["Ga", 0.1681, 0.1667, 0.0544], ["Ga", 0.3332, 0.499, 0.0536], ["Ga", 0.5001, 0.8348, 0.0534], ["Ga", 0.4995, 0.3339, 0.053], ["Ga", 0.6666, 0.6669, 0.053], ["Ga", 0.8322, 0.0001, 0.0529], ["Ga", 0.6665, 0.1677, 0.0528], ["Ga", 0.8335, 0.5006, 0.0538], ["Ga", 0.9987, 0.8326, 0.055], ["Ga", 0.0003, 0.3323, 0.0538], ["N", 0.0, 0.5, 0.0672], ["N", 0.1667, 0.8333, 0.0672], ["N", 0.0, 0.0, 0.0672], ["N", 0.1667, 0.3333, 0.0672], ["N", 0.3333, 0.6667, 0.0672], ["N", 0.3333, 0.1667, 0.0672], ["N", 0.5, 0.5, 0.0672], ["N", 0.6667, 0.8333, 0.0672], ["N", 0.5, 0.0, 0.0672], ["N", 0.6667, 0.3333, 0.0672], ["N", 0.8333, 0.6667, 0.0672], ["N", 0.8333, 0.1667, 0.0672], ["Ga", 0.0, 0.5, 0.1078], ["Ga", 0.1667, 0.8333, 0.1078], ["Ga", 0.0, 0.0, 0.1078], ["Ga", 0.1667, 0.3333, 0.1078], ["Ga", 0.3333, 0.6667, 0.1078], ["Ga", 0.3333, 0.1667, 0.1078], ["Ga", 0.5, 0.5, 0.1078], ["Ga", 0.6667, 0.8333, 0.1078], ["Ga", 0.5, 0.0, 0.1078], ["Ga", 0.6667, 0.3333, 0.1078], ["Ga", 0.8333, 0.6667, 0.1078], ["Ga", 0.8333, 0.1667, 0.1078], ["N", 0.1667, 0.6667, 0.1211], ["N", 0.3333, 1.0, 0.1211], ["N", 0.1667, 0.1667, 0.1211], ["N", 0.3333, 0.5, 0.1211], ["N", 0.5, 0.8333, 0.1211], ["N", 0.5, 0.3333, 0.1211], ["N", 0.6667, 0.6667, 0.1211], ["N", 0.8333, 1.0, 0.1211], ["N", 0.6667, 0.1667, 0.1211], ["N", 0.8333, 0.5, 0.1211], ["N", 0.0, 0.8333, 0.1211], ["N", 1.0, 0.3333, 0.1211], ["Ga", 0.1667, 0.6667, 0.1617], ["Ga", 0.3333, 1.0, 0.1617], ["Ga", 0.1667, 0.1667, 0.1617], ["Ga", 0.3333, 0.5, 0.1617], ["Ga", 0.5, 0.8333, 0.1617], ["Ga", 0.5, 0.3333, 0.1617], ["Ga", 0.6667, 0.6667, 0.1617], ["Ga", 0.8333, 1.0, 0.1617], ["Ga", 0.6667, 0.1667, 0.1617], ["Ga", 0.8333, 0.5, 0.1617], ["Ga", 0.0, 0.8333, 0.1617], ["Ga", 1.0, 0.3333, 0.1617], ["N", 0.0, 0.5, 0.175], ["N", 0.1667, 0.8333, 0.175], ["N", 0.0, 0.0, 0.175], ["N", 0.1667, 0.3333, 0.175], ["N", 0.3333, 0.6667, 0.175], ["N", 0.3333, 0.1667, 0.175], ["N", 0.5, 0.5, 0.175], ["N", 0.6667, 0.8333, 0.175], ["N", 0.5, 0.0, 0.175], ["N", 0.6667, 0.3333, 0.175], ["N", 0.8333, 0.6667, 0.175], ["N", 0.8333, 0.1667, 0.175], ["Ga", 0.0, 0.5, 0.2156], ["Ga", 0.1667, 0.8333, 0.2156], ["Ga", 0.0, 0.0, 0.2156], ["Ga", 0.1667, 0.3333, 0.2156], ["Ga", 0.3333, 0.6667, 0.2156], ["Ga", 0.3333, 0.1667, 0.2156], ["Ga", 0.5, 0.5, 0.2156], ["Ga", 0.6667, 0.8333, 0.2156], ["Ga", 0.5, 0.0, 0.2156], ["Ga", 0.6667, 0.3333, 0.2156], ["Ga", 0.8333, 0.6667, 0.2156], ["Ga", 0.8333, 0.1667, 0.2156], ["N", 0.1667, 0.6667, 0.2288], ["N", 0.3333, 1.0, 0.2288], ["N", 0.1667, 0.1667, 0.2288], ["N", 0.3333, 0.5, 0.2288], ["N", 0.5, 0.8333, 0.2288], ["N", 0.5, 0.3333, 0.2288], ["N", 0.6667, 0.6667, 0.2288], ["N", 0.8333, 1.0, 0.2288], ["N", 0.6667, 0.1667, 0.2288], ["N", 0.8333, 0.5, 0.2288], ["N", 0.0, 0.8333, 0.2288], ["N", 1.0, 0.3333, 0.2288], ["H", 0.3333, 1.0, 0.25], ["H", 0.1667, 0.1667, 0.25], ["H", 0.3333, 0.5, 0.25], ["H", 0.5, 0.8333, 0.25], ["H", 0.6667, 0.6667, 0.25], ["H", 0.6667, 0.1667, 0.25], ["H", 0.8333, 0.5, 0.25], ["H", 0.0, 0.8333, 0.25], ["H", 1.0, 0.3333, 0.25], ["N", 0.9507, 0.133, 0.8757], ["O", 0.1178, 0.1288, 0.9171], ["O", 0.0129, 0.9263, 0.7527], ["O", 0.9596, 0.9068, 0.8842], ["O", 0.7205, 0.2193, 0.6682], ["O", 0.8556, 0.0791, 0.6623], ["O", 0.2749, 0.5682, 0.8733], ["Si", 0.1585, 0.8472, 0.6519], ["Si", 0.8294, 0.7884, 0.8174], ["O", 0.5, 0.016, 0.8231], ["Si", 0.3403, 0.2848, 0.8386], ["O", 0.6862, 0.4982, 0.9092], ["Si", 0.6815, 0.3818, 0.9309], ["O", 0.8134, 0.1927, 0.839], ["N", 0.1107, 0.6294, 0.7131], ["N", 0.7154, 0.0001, 0.6115], ["Si", 0.4925, 0.1537, 0.8234], ["O", 0.6867, 0.4283, 0.7546], ["O", 0.8732, 0.3771, 0.7389], ["Y", 0.5768, 0.8917, 0.8361], ["Si", 0.3741, 0.7011, 0.8926], ["Si", 0.3733, 0.2325, 0.7796], ["Si", 0.1745, 0.5014, 0.6322], ["Si", 0.5698, 0.4675, 0.7431], ["O", 0.7301, 0.6751, 0.6668], ["O", 0.6337, 0.1584, 0.7491], ["O", 0.8817, 0.4741, 0.8344], ["Y", 0.8762, 0.532, 0.7139], ["O", 0.7274, 0.1451, 0.8927], ["O", 0.2179, 0.895, 0.7317], ["O", 0.8077, 0.6329, 0.6188], ["O", 0.2292, 0.7609, 0.6639], ["O", 0.2393, 0.0117, 0.6624], ["O", 0.1675, 0.8538, 0.6188], ["Si", 0.1959, 0.3526, 0.7894], ["Y", 0.1618, 0.3507, 0.8889], ["Si", 0.168, 0.1435, 0.9499], ["Y", 0.9943, 0.1048, 0.8296], ["Si", 0.7435, 0.3174, 0.7594], ["O", 0.7845, 0.3043, 0.791], ["O", 0.9857, 0.3824, 0.873], ["O", 0.8819, 0.7199, 0.9623], ["O", 0.1584, 0.2833, 0.7583], ["Si", 0.8341, 0.6358, 0.6511], ["O", 0.7139, 0.6546, 0.8336], ["Si", 0.1746, 0.0054, 0.7434], ["Si", 0.5323, 0.826, 0.7034], ["O", 0.0376, 0.3323, 0.9239], ["Si", 0.7003, 0.0615, 0.741], ["N", 0.3217, 0.1514, 0.9585], ["N", 0.0566, 0.8094, 0.9214], ["O", 0.8234, 0.7456, 0.7839], ["O", 0.5492, 0.2293, 0.9232], ["Si", 0.0476, 0.8312, 0.9547], ["Y", 0.0874, 0.5951, 0.8544], ["Si", 0.7357, 0.0927, 0.6806], ["O", 0.1591, 0.3556, 0.6198], ["O", 0.4696, 0.4108, 0.8541], ["O", 0.4989, 0.0338, 0.959], ["O", 0.6393, 0.2795, 0.8376], ["Y", 0.69, 0.4869, 0.8582], ["N", 0.9926, 0.8803, 0.8301], ["O", 0.5048, 0.8324, 0.8783], ["O", 0.0363, 0.5084, 0.6216], ["Si", 0.793, 0.3167, 0.8237], ["O", 0.4461, 0.6552, 0.9174], ["Si", 0.1626, 0.7324, 0.7418], ["O", 0.7881, 0.1166, 0.712], ["O", 0.7684, 0.9003, 0.8163], ["O", 0.3165, 0.6335, 0.6189], ["Si", 0.3338, 0.177, 0.6529], ["O", 0.2729, 0.5188, 0.786], ["Si", 0.2181, 0.6459, 0.687], ["O", 0.0573, 0.2909, 0.8077], ["O", 0.498, 0.5439, 0.9613], ["Si", 0.0099, 0.8303, 0.8614], ["Si", 0.6613, 0.3103, 0.653], ["Si", 0.204, 0.8521, 0.9041], ["O", 0.3351, 0.663, 0.9642], ["O", 0.0181, 0.6877, 0.7602], ["O", 0.9086, 0.6684, 0.8723], ["O", 0.3411, 0.1879, 0.6197], ["O", 0.2764, 0.3966, 0.7104], ["O", 0.2732, 0.7317, 0.7637], ["Si", 0.4688, 0.6655, 0.9509], ["Si", 0.8457, 0.0223, 0.6319], ["O", 0.1736, 0.8283, 0.9693], ["Y", 0.676, 0.022, 0.9293], ["O", 0.8305, 0.9502, 0.9211], ["O", 0.5005, 0.2515, 0.663], ["O", 0.5639, 0.903, 0.7335], ["O", 0.1964, 0.1266, 0.7214], ["Si", 0.933, 0.351, 0.9431], ["O", 0.9664, 0.9996, 0.6201], ["O", 0.8244, 0.379, 0.925], ["O", 0.216, 0.6762, 0.8193], ["O", 0.6715, 0.4076, 0.9636], ["O", 0.1529, 0.2638, 0.9648], ["O", 0.8273, 0.1929, 0.9592], ["O", 0.8349, 0.6914, 0.729], ["O", 0.0473, 0.9851, 0.9636], ["O", 0.2571, 0.7386, 0.9046], ["Si", 0.2948, 0.4195, 0.6772], ["O", 0.6184, 0.744, 0.7043], ["O", 0.1652, 0.8528, 0.8706], ["O", 0.5696, 0.5982, 0.756], ["O", 0.6006, 0.4895, 0.7089], ["O", 0.5027, 0.2245, 0.7931], ["O", 0.3633, 0.1477, 0.8397], ["O", 0.5903, 0.9443, 0.6789], ["O", 0.6117, 0.8198, 0.9591], ["Si", 0.4208, 0.1021, 0.9399], ["O", 0.9912, 0.748, 0.6611], ["Si", 0.3022, 0.6739, 0.7928], ["Si", 0.601, 0.6074, 0.6885], ["Si", 0.9628, 0.0372, 0.9006], ["Y", 0.8291, 0.7225, 0.9145], ["O", 0.7752, 0.0246, 0.7646], ["N", 0.4135, 0.322, 0.7489], ["Si", 0.2584, 0.2847, 0.7336], ["Y", 0.6441, 0.8004, 0.771], ["O", 0.2584, 0.0731, 0.7718], ["O", 0.7793, 0.4737, 0.6637], ["O", 0.6717, 0.3031, 0.62], ["O", 0.3354, 0.9981, 0.9144], ["O", 0.0047, 0.4757, 0.965], ["O", 0.4722, 0.7655, 0.7993], ["N", 0.1966, 0.498, 0.6676], ["O", 0.3733, 0.7145, 0.7002], ["Si", 0.9198, 0.7595, 0.7566], ["N", 0.3072, 0.2991, 0.8037], ["Si", 0.8617, 0.2186, 0.873], ["O", 0.4587, 0.5323, 0.6703], ["O", 0.195, 0.2367, 0.8545], ["O", 0.2679, 0.2704, 0.6645]]}, "definitions": "The barrier for holes is the channel's valence edge less the insulator's, and that for electrons is the insulator's conduction edge less the channel's. By our own rule, the glass's valence edge passes over one filled level for every 20 anions, which in oxides usually puts it 0.2 to 0.7 eV under the highest, and with nitrogen can put it further. Its conduction edge passes over up to as many empty levels that are spread over fewer than ten atoms.", "run_times": ["r²SCAN and HSE06 on the channel's crystal (4 atoms): 11 s on 16 vCPUs (Intel Xeon).", "melt, quench and vibrations of the glass with PET-MAD, 6 runs (112 atoms): 1,981 to 2,638 s each on 4 vCPUs (AMD EPYC).", "r²SCAN relaxation of the glass in the DFT code, 6 runs (112 atoms): 280 to 476 s each on 16 vCPUs (Intel Xeon).", "levels of the glass in the DFT code, once with HSE06 and twice with dielectric-dependent PBE0, 6 runs (112 atoms): 243 to 401 s each on 16 vCPUs (Intel Xeon).", "melt and quench of the insulator on the channel with PET-MAD, 10 runs (303 atoms): 798 to 1,697 s each on 16 vCPUs (AMD EPYC, Intel Xeon).", "r²SCAN relaxation of the stack in the DFT code, 10 runs (393 atoms): 479 to 1,305 s each on 16 vCPUs (Intel Xeon)."]}